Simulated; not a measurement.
{"formula": "CaZn2F6", "space_group": "P-31m", "property": "lattice thermal conductivity", "of": {"temperature_K": 300}, "method": {"name": "the phonons' Boltzmann equation with three-phonon, four-phonon and isotope scattering, and wave-like tunnelling between branches, on forces from r²SCAN", "program": "The DFT code, phono3py 4.13 and FourPhonon 1.3, with our own scripts for the force constants", "known_error": "In our test of r²SCAN near 300 K on 44 crystals that are bonded in three dimensions, it lay typically 13% above single crystals' measured values and 50% above polycrystals', and one in ten was off by a factor of 2."}, "notes": ["The crystal is taken as perfectly ordered, and any mixing of its elements on one kind of site, as in a solid solution, would usually lower the conductivity, and greatly if their masses differ widely.", "The conductivity is a mean over directions, for the perfect lattice as it is at 0 K, whether or not that survives to this temperature.", "The force constants were fitted to the forces in 100 randomly displaced supercells, with Born charges found by perturbation theory with r²SCAN.", "The strongest bonds set the cubic forces' share, which says little of a loosely held atom.", "The carriers' medians are weighted by the heat that each mode carries, and that of the free path needn't be the product of the other two. These medians follow whichever modes still carry the heat, so more scattering can raise them.", "Branches are counted from the lowest at each wavevector.", "The phonons' mesh has 1,331 wavevectors, and a listed mode's share of the heat is that of all its equivalent wavevectors together. The modes nearest Γ also stand for the longer waves that the mesh misses, so their shares, and those of the lowest frequencies, depend on the mesh.", "Tunnelling between branches is in the conductivity, and is left out of the shares of the heat and of the medians.", "Wavevectors q are in the reciprocal axes of the conventional cell.", "The remaining notes are on the crystal's structure and ground state.", "The gap of a halide in r²SCAN is typically 25 to 35% too narrow, by our tests."], "structure": {"cell": {"a": 5.25, "c": 4.883}, "sites": [["Ca", "1a", 0, 0, 0], ["Zn", "2d", "1/3", "2/3", 0.5], ["F", "6k", 0.3516, 0, 0.2746]], "relaxed_in": "r²SCAN", "starting_structure": "a calculated one from the Alexandria database"}, "values": {"conductivity_W_per_m_K": 5.2, "conductivity_by_axis_W_per_m_K": {"a": 5.7, "b": 5.7, "c": 4.2}, "isotopically_pure_conductivity_W_per_m_K": 5.2, "conductivity_in_100_nm_grains_W_per_m_K": 3.9, "conductivity_by_axis_within_one_100_nm_grain_W_per_m_K": {"a": 4.3, "b": 4.3, "c": 3.1}, "frequency_below_which_heat_is_carried_in_100_nm_grains_cm-1": {"50%": 77, "90%": 215}, "percent_of_heat_by_the_lowest_three_branches_in_100_nm_grains": 60, "lattice_thermal_diffusivity_mm2_per_s": 1.8, "isochoric_heat_capacity_MJ_per_m3_K": 2.79, "heat_carriers": {"median_free_path_nm": 20, "median_speed_km_per_s": 2.5, "median_lifetime_ps": 6.8, "percent_of_heat_capacity_that_carries_half_the_heat": 1.2}, "frequency_below_which_heat_is_carried_cm-1": {"50%": 63, "90%": 192}, "percent_of_heat_by_frequency_cm-1": {"0 to 25": 12, "25 to 50": 26, "50 to 75": 23, "75 to 100": 9, "100 to 125": 7, "125 to 150": 5, "150 to 175": 5, "175 to 200": 4, "200 to 225": 2, "225 to 250": 2, "over 250": 5}, "percent_of_heat_by_branch": {"1": 26, "2": 22, "3": 22, "4": 5, "5": 2, "6": 2, "7 to 27": 21}, "modes_that_carry_the_most_heat": [{"branch": 3, "at": "q = (1/11, 0, 0)", "equivalent_wavevectors": 6, "frequency_cm-1": 38, "speed_km_per_s": 5.6, "lifetime_ps": 32, "percent_of_heat": 6.3}, {"branch": 1, "at": "q = (1/11, 0, 1/11)", "equivalent_wavevectors": 12, "frequency_cm-1": 21, "speed_km_per_s": 2.5, "lifetime_ps": 67, "percent_of_heat": 4.5}, {"branch": 2, "at": "q = (1/11, 0, 1/11)", "equivalent_wavevectors": 12, "frequency_cm-1": 27, "speed_km_per_s": 3.5, "lifetime_ps": 29, "percent_of_heat": 3.8}, {"branch": 3, "at": "q = (1/11, 0, 1/11)", "equivalent_wavevectors": 12, "frequency_cm-1": 51, "speed_km_per_s": 5.3, "lifetime_ps": 11, "percent_of_heat": 3.5}, {"branch": 2, "at": "q = (1/11, 0, 0)", "equivalent_wavevectors": 6, "frequency_cm-1": 23, "speed_km_per_s": 3.4, "lifetime_ps": 38, "percent_of_heat": 2.7}, {"branch": 1, "at": "q = (1/11, 0, 0)", "equivalent_wavevectors": 6, "frequency_cm-1": 16, "speed_km_per_s": 2.4, "lifetime_ps": 68, "percent_of_heat": 2.5}, {"branch": 3, "at": "q = (0, 0, 1/11)", "equivalent_wavevectors": 2, "frequency_cm-1": 29, "speed_km_per_s": 4.6, "lifetime_ps": 44, "percent_of_heat": 1.9}, {"branch": 1, "at": "q = (1/11, 0, 2/11)", "equivalent_wavevectors": 12, "frequency_cm-1": 33, "speed_km_per_s": 2.8, "lifetime_ps": 22, "percent_of_heat": 1.5}], "heat_capacity_weighted_anharmonic_linewidth_percent_of_frequency": 3.1, "cubic_forces_at_classical_thermal_displacements_percent_of_harmonic": 24, "four_phonon_percent_of_heat_carrying_phonons_scattering": 9, "tunnelling_percent_of_conductivity": 10}, "ground_state": {"method": "r²SCAN", "program": "dft", "energy_above_hull_meV_per_atom": 17, "magnetic_order": "none"}, "notes_on_the_results": {"notes": ["The conductivity would be 9% higher without four-phonon scattering, and unchanged in the relaxation-time approximation.", "Our own correction for the longest sound waves, which phono3py's mesh samples poorly, gives 10% of the conductivity.", "The grains' walls are taken to scatter every phonon. The conductivity in grains includes 0.50 W/(m K) of tunnelling, which was calculated again with the walls' scattering added to the modes' widths. The values by axis within one grain include tunnelling.", "Tunnelling isn't calculated again for the mean values without four-phonon scattering and with one isotope of each element, but is held at 0.50 W/(m K).", "By the fitted force constants, the lowest optical mode at Γ is 105 cm⁻¹, moving the atoms mostly along c, with 89% of its kinetic energy on Zn and 11% on F; and the lowest mode of the waves that double the cell, at L, is 49 cm⁻¹, with 50% of its kinetic energy on Zn, 26% on Ca and 24% on F. A mode can be low because its atoms are heavy, so these shares needn't show which atom is held most loosely.", "A separate calculation of its harmonic spectrum, by frozen waves, found no imaginary mode at its own wavevectors."]}, "run_times": {"this_property": ["Drawing of randomly displaced supercells: 1 s on 4 vCPUs (Intel Xeon).", "r²SCAN single point, 90 runs: from 8 s (27 atoms, 9 k-points) to 21 s (45 atoms, 2×2×2 k-mesh) on 4 vCPUs (AMD EPYC), summing to 22 min.", "r²SCAN single point, 14 runs (45 atoms, 12 k-points): 5 to 11 s each on 16 vCPUs (AMD EPYC), summing to 2.0 min.", "r²SCAN DFPT permittivity and Born charges with their ground state (9 atoms, 96 k-points, further k-points of its own for the field's response): 16 s on 4 vCPUs (AMD EPYC).", "phono3py and FourPhonon, phonon Boltzmann transport with three-phonon scattering and randomly sampled four-phonon processes, after a fit of force constants to given forces (9 atoms, 1,331 three-phonon q-points): 5.3 min on 16 vCPUs (AMD EPYC).", "Together these used 3.4 vCPU-hours."]}}